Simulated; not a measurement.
{"formula": "Rb3CeY3Se8", "space_group": "R-3m", "property": "band gap", "method": {"name": "HSE06, without phonons or spin–orbit coupling, but for the values that name the coupling", "program": "dft", "known_error": "In our three tests on gaps that end in an empty f level, HSE06 without spin–orbit coupling lay 0 to 1.1 eV above the measured optical gap."}, "notes": ["The change that spin–orbit coupling makes to the gap is from HSE06 made self-consistent with it.", "Coordinates of k are in the reciprocal axes of the conventional cell.", "The remaining notes are on the crystal's structure and ground state.", "r²SCAN leaves the 4f electron of trivalent Ce at the Fermi level, which can make an insulator a metal. A partly filled 4f shell has several states in r²SCAN, and a calculation can end in one that is up to 0.1 eV per atom above the lowest."], "caution": "The crystal's structure or ground state is in some doubt; see the notes after the results.", "structure": {"cell": {"a": 8.345, "c": 23.984}, "sites": [["Rb", "9d", 0.5, 0, 0.5], ["Ce", "3a", 0, 0, 0], ["Y", "9e", 0.5, 0, 0], ["Se", "6c", 0, 0, 0.2679], ["Se", "18h", 0.1664, 0.8336, 0.065]], "relaxed_in": "r²SCAN+rVV10", "starting_structure": "a calculated one from the Alexandria database"}, "values": {"band_gap_eV": 1.99, "gap_type": "indirect", "valence_top_at": "Γ", "conduction_bottom_at": "zone-boundary point k = (0, 0, 1.5)", "least_direct_gap_eV": 2.05, "least_direct_gap_at": "zone-boundary point k = (0, 0, 1.5)", "band_gap_with_spin_orbit_eV": 1.78, "conduction_bottom_with_spin_orbit_at": "zone-boundary point k = (0, 0.5, 1)", "least_direct_gap_with_spin_orbit_eV": 1.86}, "ground_state": {"method": "r²SCAN+rVV10", "program": "dft", "energy_above_hull_meV_per_atom": 26, "band_gap_eV": 1.1, "magnetic_order": "none"}, "notes_on_the_results": {"notes": ["The remaining notes are on the crystal's structure and ground state.", "Its Ce comes out tetravalent, with no moment, which is doubtful in a compound without N, O, F or Cl: in our tests Ce was trivalent in all 30 such compounds that had a gap and a measured structure, though most of their formulas ask for that. So the real crystal, if it exists, may have moments on Ce, and then a narrower gap or none, whatever the method's usual error."]}, "run_times": {"this_property": ["HSE06 single point with band energies, 2 runs (15 atoms, bands at 2 k-points): 82 s (16 k-points) and 4.0 min (50 k-points) on 16 vCPUs (Intel Xeon).", "r²SCAN+SOC single point with band energies (15 atoms, 16 k-points, with a search for the band edges over many further k-points): 17 s on 16 vCPUs (Intel Xeon).", "HSE06+SOC single point with band energies (15 atoms, 16 k-points, bands at 1 k-point): 5.0 min on 32 vCPUs (Intel Xeon).", "r²SCAN single point, 2 runs (15 atoms): 24 s (108 k-points) and 26 s (25 k-points) on 4 vCPUs (Intel Xeon).", "r²SCAN single point with band energies (15 atoms, 25 k-points, bands at 29 k-points): 16 s on 16 vCPUs (Intel Xeon).", "r²SCAN single point with band energies (15 atoms, 25 k-points, bands at 6 k-points): 16 s on 4 vCPUs (Intel Xeon).", "Together these used 4.3 vCPU-hours."]}}